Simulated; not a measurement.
{"formula": "Sc2CuAl3", "space_group": "P6_3/mmc", "property": "electric field gradients and quadrupole couplings", "method": {"name": "r²SCAN", "program": "dft", "known_error": "In our tests on 74 crystals, 83 quadrupole couplings of various elements lay typically 10% from the measured ones, and within 25% four times in five, though small ones can be far off."}, "notes": ["The gradients are for atoms at rest. Vzz is the tensor's principal value of largest size. A coupling is the size of eQVzz/h, for the isotope's tabulated quadrupole moment Q (Stone, IAEA, INDC(NDS)-0833, 2021)."], "caution": "Some of these results are doubtful; see the notes after them.", "values": {"sites": {"Sc": {"Vzz_1e21_V_per_m2": 0.23, "asymmetry": 0.0, "isotope": "45Sc", "quadrupole_coupling_size_MHz": 1.2, "highest_NQR_line_MHz": 0.257}, "Cu": {"Vzz_1e21_V_per_m2": 1.5, "asymmetry": 0.0, "Vzz_axis": "along c", "isotope": "63Cu", "quadrupole_coupling_size_MHz": 8.0, "highest_NQR_line_MHz": 4.0}, "Al": {"Vzz_1e21_V_per_m2": 0.94, "asymmetry": 0.39, "isotope": "27Al", "quadrupole_coupling_size_MHz": 3.33, "highest_NQR_line_MHz": 0.971}}}, "structure": {"cell": {"a": 5.327, "c": 8.307}, "sites": [["Sc", "4f", "1/3", "2/3", 0.0665], ["Cu", "2a", 0, 0, 0], ["Al", "6h", 0.8321, 0.6642, 0.25]], "relaxed_in": "r²SCAN", "starting_structure": "a calculated one from the Alexandria database"}, "ground_state": {"method": "r²SCAN", "program": "dft", "energy_above_hull_meV_per_atom": 6, "magnetic_order": "none"}, "notes_on_the_results": {"notes": ["By Löwdin's projections, Cu's d orbitals hold 9.69 electrons, and dxy + dx²−y² − (dxz + dyz)/2 − dz² is +0.03, with z along the axis of Vzz. These counts move charge from anions to cations, so they compare only between sites with like neighbours, and to about 0.03 electron. A positive imbalance makes Vzz more positive, but uneven p orbitals, which aren't counted, often outweigh it.", "At Sc and Al, a coarser mesh of k-points may change the gradient by up to a quarter, or by 0.04 × 10²¹ V/m² where it is small.", "The remaining notes are on the crystal's structure and ground state.", "The crystal lies 6 meV per atom above another structure of this formula, one from our own calculations in space group R-3m."]}, "run_times": {"this_property": ["r²SCAN single point with electric field gradients (12 atoms, 1,152 k-points): 9 s on 16 vCPUs (AMD EPYC).", "r²SCAN single point with electric field gradients (12 atoms, 600 k-points): 15 s on 4 vCPUs (AMD EPYC).", "r²SCAN single point (12 atoms, 600 k-points): 20 s on 4 vCPUs (AMD EPYC).", "Together these used 4.7 vCPU-minutes."]}}